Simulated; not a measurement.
{"title": "The residual resistivity of Ni3Al (L12) with vacancies on sites of Al, 2.9 for each 100 of all its sites, which is 12% of its Al sites", "composition, at.%": {"Al": 22.8, "Ni": 77.2}, "the perfect crystal": "Ni3Al (L12), Pm-3m (221)", "series": ["The residual resistivity of Ni3Al (L12) with vacancies on sites of Al", "The residual resistivity of Ni3Al (L12) with defects, about 3 for each 100 of all the crystal's sites", "The residual resistivity of aluminides with vacancies on sites of Al, about 3 for each 100 of all the crystal's sites"], "method": "The Kubo–Greenwood formula, summed by our own script on the levels and velocities of plane-wave PAW DFT in VASP 6.6.1, in PBEsol, r²SCAN and LDA, all on structures that PBEsol relaxed at 400 eV on 2×2×2 k-points. Each method has one self-consistent run on each cell, on 8 other inequivalent k-points, at 400 eV, with a Gaussian smearing of 0.1 eV and the PBE PAW datasets Al and Ni. The moments are collinear and began parallel, but were free to turn over, and no other magnetic order was tried. Each spin's resistivity is fitted alone, and the two are combined in parallel, as if no spin flipped. PBEsol comes first, since r²SCAN tends to overestimate metals' moments. Since weak moments are easily lost, each run's charge first settled without spin, and moments of 0.4 μB on each Ni then had 20 steps of plain mixing, before Pulay's. The atoms' relaxation lacked that care, and may have had smaller moments or none. A periodic cell conducts perfectly by itself, so each one's conductivity, as a mean over directions, was summed with an added scattering rate η of 0.1 to 0.5 eV (a Lorentzian's half width), and fitted to 1/(ρ + aη) + cη. The result is the cells' mean ρ, and the extrapolation is our own. The atoms are at rest, so it leaves out phonons, as well as grain boundaries, surfaces, spin–orbit coupling and localisation beyond the cell.", "structures found by": "Three supercells of different shapes each had 52 Al and 156 Ni sites. In each, 6 random Al atoms were taken out. Each cell was shaken and relaxed on the learned potential PET-MAD, and PBEsol then relaxed its atoms and its cell. The disorder is frozen in, and wasn't annealed. We didn't calculate whether the crystal would hold so much, or would hold it in this form, so a real film may instead have other defects, clusters or a second phase.", "our tests": "We compared about 680 of our results with about 3 defects for each 100 sites, in PBEsol, with the dilute limit by another method and program, which they needn't match exactly. In hosts with ample carriers, about 530 defects with no spin gave a median of 0.99 times that limit, with four fifths between 0.78 and 1.22 times, and all between 0.3 and 2.5. Another 70 weak scatterers, whose limit is under 5 µΩ·cm, gave 0.8 to 2.3 times, and 34 that were run with spin 0.2 to 1.9. In semimetals and other hosts with few carriers, 46 gave 0.1 to 3.3 times. That leaves out the cases that we call unresolved and ten whose guests lay in another place, and no larger amount was compared. The functionals share these errors, so their spread is no bound on them.", "lab check": "This method narrowly passed its lab check on crystals. r²SCAN (or PBEsol, for three with moments) was off by a factor of 1.32 on average, where our limit for passing is 1.35, against the measured residual resistivities of 21 crystals with 2 to 26% of vacancies or solutes. It gave 0.6 to 1.3 times the measured value, but 3.5 times for one nitride whose perfect crystal is unstable. It put in the right order all ten pairs that differ only in amount, and whose measured values differ by over 20%. None had interstitials or exchanged atoms, and none was of NiAl, TiN, Ru, Mo, Rh or Ir.", "doubts": ["Its moments began parallel, and its electrons' spins never flip. Unaligned moments or spin–orbit coupling could raise the value. r²SCAN tends to overestimate metals' moments.", "Some of these results are doubtful; see the notes after them."], "the methods' range, as % of their mean": 12, "the first cell": {"vectors, Å": [[0.001, -10.519, -6.982], [0.0, -7.012, 10.472], [-13.994, 0.001, 0.0]], "atoms, Å": [["Al", -10.49, -14.03, 0.03], ["Al", -10.49, -10.5, -3.5], ["Al", -10.48, -10.53, 0.04], ["Al", -10.5, -10.52, 3.5], ["Al", -10.48, -10.54, 6.93], ["Al", -10.49, -7.01, -3.51], ["Al", -10.49, -7.0, 0.02], ["Al", -10.52, -7.01, 3.5], ["Al", -10.49, -6.99, 6.98], ["Al", -10.51, -3.52, -0.01], ["Al", -10.51, -7.03, 10.46], ["Al", -7.03, -14.0, 0.03], ["Al", -7.02, -10.52, -3.51], ["Al", -7.01, -10.53, 0.03], ["Al", -7.0, -10.54, 6.95], ["Al", -7.01, -7.01, -3.53], ["Al", -7.01, -7.02, 0.02], ["Al", -7.01, -6.98, 3.5], ["Al", -7.01, -7.0, 6.98], ["Al", -7.02, -3.51, 0.01], ["Al", -7.01, -3.5, 3.49], ["Al", -7.01, -0.01, -0.01], ["Al", -3.51, -14.03, 0.02], ["Al", -3.5, -14.03, 3.48], ["Al", -3.5, -10.51, -3.49], ["Al", -3.51, -10.51, 0.02], ["Al", -3.49, -10.51, 3.49], ["Al", -3.5, -10.52, 6.96], ["Al", -3.51, -7.02, -3.5], ["Al", -3.5, -7.01, 0.0], ["Al", -3.48, -7.01, 3.5], ["Al", -3.51, -7.01, 6.98], ["Al", -3.48, -3.52, -0.01], ["Al", -3.49, -3.5, 3.5], ["Al", -3.49, -7.01, 10.45], ["Al", -13.96, -14.02, 0.01], ["Al", 0.0, -14.05, 3.47], ["Al", -13.97, -10.51, -3.47], ["Al", -13.98, -10.52, 0.0], ["Al", -13.99, -10.5, 3.49], ["Al", -13.99, -10.54, 6.98], ["Al", -13.98, -7.02, -3.5], ["Al", -13.98, -7.0, 3.5], ["Al", -13.98, -3.49, -0.01], ["Al", -13.99, -3.53, 3.5], ["Al", -13.98, -7.01, 10.47], ["Ni", -10.49, -12.32, 1.82], ["Ni", -8.74, -14.02, 1.86], ["Ni", -8.75, -12.28, 0.04], ["Ni", -10.49, -12.32, 5.16], ["Ni", -8.74, -14.03, 5.12], ["Ni", -8.72, -12.3, 3.49], ["Ni", -10.48, -8.76, -1.73], ["Ni", -8.76, -10.52, -1.74], ["Ni", -8.75, -8.75, -3.52], ["Ni", -10.49, -8.76, 1.76], ["Ni", -8.7, -10.53, 1.83], ["Ni", -8.74, -8.77, 0.03], ["Ni", -10.5, -8.76, 5.23], ["Ni", -8.7, -10.53, 5.16], ["Ni", -8.74, -8.77, 3.5], ["Ni", -10.5, -8.77, 8.7], ["Ni", -8.76, -3.52, -1.77], ["Ni", -8.74, -8.77, 6.96], ["Ni", -10.49, -5.27, -1.76], ["Ni", -8.74, -7.01, -1.75], ["Ni", -8.74, -12.29, 6.93], ["Ni", -10.51, -5.23, 1.78], ["Ni", -8.76, -7.0, 1.77], ["Ni", -8.76, -5.25, 0.01], ["Ni", -10.5, -5.23, 5.22], ["Ni", -8.76, -6.99, 5.23], ["Ni", -8.79, -5.22, 3.5], ["Ni", -10.49, -15.74, 1.79], ["Ni", -8.75, -7.01, 8.73], ["Ni", -8.75, -5.23, 7.0], ["Ni", -10.51, -1.78, 1.77], ["Ni", -8.79, -3.51, 1.78], ["Ni", -8.77, -1.77, -0.01], ["Ni", -10.49, -12.29, -1.76], ["Ni", -8.79, -14.01, -1.76], ["Ni", -8.79, -12.29, -3.49], ["Ni", -10.49, -8.72, -5.29], ["Ni", -8.77, -10.52, -5.25], ["Ni", -8.75, -15.75, 3.48], ["Ni", -7.01, -12.28, 1.85], ["Ni", -5.29, -14.02, 1.8], ["Ni", -5.27, -12.27, 0.03], ["Ni", -7.0, -12.29, 5.12], ["Ni", -5.29, -14.03, 5.18], ["Ni", -5.29, -12.27, 3.49], ["Ni", -7.01, -8.77, -1.75], ["Ni", -5.27, -10.52, -1.74], ["Ni", -5.27, -8.76, -3.51], ["Ni", -7.01, -8.79, 1.8], ["Ni", -5.3, -10.52, 1.81], ["Ni", -5.27, -8.77, 0.02], ["Ni", -7.0, -8.78, 5.2], ["Ni", -5.3, -10.52, 5.18], ["Ni", -5.27, -8.77, 3.5], ["Ni", -7.01, -8.78, 8.72], ["Ni", -5.25, -3.52, -1.76], ["Ni", -5.26, -8.78, 6.97], ["Ni", -7.01, -5.27, -1.76], ["Ni", -5.27, -7.01, -1.75], ["Ni", -5.27, -12.28, 6.95], ["Ni", -7.01, -5.25, 1.76], ["Ni", -5.25, -7.01, 1.76], ["Ni", -5.25, -5.26, 0.0], ["Ni", -7.01, -5.23, 5.24], ["Ni", -5.26, -7.0, 5.24], ["Ni", -5.24, -5.25, 3.5], ["Ni", -7.01, -15.74, 1.8], ["Ni", -5.26, -7.02, 8.72], ["Ni", -5.27, -5.24, 7.0], ["Ni", -7.01, -1.76, 1.74], ["Ni", -5.24, -3.51, 1.75], ["Ni", -5.25, -1.76, -0.01], ["Ni", -7.02, -12.27, -1.74], ["Ni", -5.26, -14.01, -1.73], ["Ni", -5.25, -12.27, -3.49], ["Ni", -7.01, -8.73, -5.3], ["Ni", -5.26, -10.52, -5.25], ["Ni", -5.27, -15.76, 3.48], ["Ni", -3.51, -12.26, 1.76], ["Ni", -1.74, -14.03, 1.74], ["Ni", -1.74, -12.27, 0.01], ["Ni", -3.5, -12.27, 5.22], ["Ni", -1.75, -14.03, 5.22], ["Ni", -1.75, -12.27, 3.48], ["Ni", -3.51, -8.76, -1.74], ["Ni", -1.74, -10.51, -1.73], ["Ni", -1.74, -8.76, -3.49], ["Ni", -3.5, -8.76, 1.75], ["Ni", -1.74, -10.51, 1.74], ["Ni", -1.72, -8.73, 0.0], ["Ni", -3.5, -8.76, 5.23], ["Ni", -1.74, -10.52, 5.24], ["Ni", -1.72, -8.75, 3.49], ["Ni", -3.5, -8.77, 8.71], ["Ni", -1.73, -3.51, -1.75], ["Ni", -1.72, -8.75, 6.98], ["Ni", -3.5, -5.27, -1.75], ["Ni", -1.72, -7.01, -1.72], ["Ni", -1.74, -5.27, -3.5], ["Ni", -3.48, -5.27, 1.74], ["Ni", -1.71, -7.01, 1.72], ["Ni", -1.71, -5.29, -0.01], ["Ni", -3.5, -5.26, 5.25], ["Ni", -1.71, -7.01, 5.28], ["Ni", -1.73, -5.27, 3.5], ["Ni", -3.5, -15.78, 1.74], ["Ni", -1.71, -7.02, 8.69], ["Ni", -1.72, -5.28, 6.99], ["Ni", -3.49, -1.75, 1.74], ["Ni", -1.73, -3.51, 1.74], ["Ni", -1.73, -1.75, -0.01], ["Ni", -3.5, -12.27, -1.73], ["Ni", -1.74, -14.03, -1.73], ["Ni", -1.74, -12.27, -3.48], ["Ni", -3.5, -8.77, -5.25], ["Ni", -1.73, -10.52, -5.23], ["Ni", -1.74, -15.79, 3.48], ["Ni", -13.98, -12.27, 1.75], ["Ni", -12.21, -14.03, 1.78], ["Ni", -12.22, -12.28, 0.02], ["Ni", -13.99, -12.28, 5.22], ["Ni", -12.22, -14.03, 5.18], ["Ni", -12.23, -12.29, 3.49], ["Ni", -13.98, -8.73, -1.71], ["Ni", -12.22, -10.52, -1.73], ["Ni", -12.23, -8.75, -3.49], ["Ni", -13.98, -8.72, 1.71], ["Ni", -12.24, -10.52, 1.75], ["Ni", -12.25, -8.74, 0.01], ["Ni", -13.99, -8.73, 5.27], ["Ni", -12.25, -10.52, 5.23], ["Ni", -12.26, -8.75, 3.5], ["Ni", -13.98, -8.74, 8.68], ["Ni", -12.24, -3.51, -1.77], ["Ni", -12.26, -8.75, 6.97], ["Ni", -13.98, -5.29, -1.72], ["Ni", -12.26, -7.01, -1.71], ["Ni", -12.23, -12.3, 6.96], ["Ni", -13.98, -5.28, 1.72], ["Ni", -12.27, -7.0, 1.72], ["Ni", -12.27, -5.28, 0.0], ["Ni", -13.98, -5.28, 5.28], ["Ni", -12.27, -7.0, 5.28], ["Ni", -12.23, -5.24, 3.5], ["Ni", -13.98, -15.81, 1.71], ["Ni", -12.26, -7.01, 8.69], ["Ni", -12.24, -5.26, 6.99], ["Ni", -13.98, -1.76, 1.76], ["Ni", -12.23, -3.51, 1.77], ["Ni", -12.24, -1.76, -0.01], ["Ni", -13.97, -12.28, -1.74], ["Ni", -12.2, -3.51, 5.22], ["Ni", -12.21, -12.3, -3.48], ["Ni", -13.98, -8.77, -5.24], ["Ni", -12.23, -10.52, -5.23], ["Ni", -12.23, -15.77, 3.48]]}, "notes_on_the_results": {"doubts": ["In PBEsol, r²SCAN and LDA a higher range of η moves the value by over 20%.", "In PBEsol and LDA the value may be too high, since it would fall by over 15% if each spin's were taken less the perfect crystal's, which should be zero.", "The perfect crystal should give zero, but gives 3.1 µΩ·cm in PBEsol, 2.1 µΩ·cm in r²SCAN and 4.2 µΩ·cm in LDA, as the fit can take low transitions between a crystal's own bands for scattering. This value may be too high by about as much.", "Any ferromagnetism of this crystal is weak, depends on the functional, and may not be the real crystal's."]}, "run_times": ["relaxations with the learned potential PET-MAD, and not DFT, 4 runs (202 to 208 atoms): 24 to 34 s each on 4 vCPUs (AMD EPYC, Intel Xeon).", "PBEsol test for moments, in VASP, 4 runs (202 to 208 atoms): 2,523 to 4,127 s each on 32 vCPUs (AMD EPYC, Intel Xeon).", "PBEsol relaxation, in VASP, 4 runs (202 to 208 atoms): 1,809 to 9,025 s each on 32 vCPUs (AMD EPYC, Intel Xeon).", "r²SCAN single point with optical matrix elements, in VASP, 6 runs (202 to 208 atoms): 9,660 to 15,632 s each on 32 vCPUs (AMD EPYC, Intel Xeon).", "PBEsol single point with optical matrix elements, in VASP, 6 runs (202 to 208 atoms): 5,309 to 10,419 s each on 32 vCPUs (AMD EPYC, Intel Xeon).", "LDA single point with optical matrix elements, in VASP, 6 runs (202 to 208 atoms): 4,674 to 8,086 s each on 32 vCPUs (AMD EPYC, Intel Xeon)."]}